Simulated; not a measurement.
{"formula": "YIrSn", "space_group": "Pnma", "property": "electric field gradients and quadrupole couplings", "method": {"name": "r²SCAN", "program": "dft", "known_error": "These runs use's own PAW data, which differ from the ground state's."}, "notes": ["The gradients are for atoms at rest. Vzz is the tensor's principal value of largest size. A coupling is the size of eQVzz/h, for the isotope's tabulated quadrupole moment Q (Stone, IAEA, INDC(NDS)-0833, 2021).", "Spin–orbit coupling is left out, which can move the gradients at and beside Ir and Sn. In our tests it moved some heavy elements' by next to nothing, and Bi's in Bi₂Se₃ by over half."], "caution": "Some of these results are doubtful; see the notes after them.", "values": {"sites": {"Y": {"Vzz_1e21_V_per_m2": 3.13, "asymmetry": 0.18}, "Ir": {"Vzz_1e21_V_per_m2": 25.5, "asymmetry": 0.45, "Vzz_axis": "at 88° to its shortest bond (to Sn)", "isotope": "191Ir", "quadrupole_coupling_size_MHz": 503, "highest_NQR_line_MHz": 260}, "Sn": {"Vzz_1e21_V_per_m2": 13.6, "asymmetry": 0.34}}}, "structure": {"cell": {"a": 6.998, "b": 4.549, "c": 7.995}, "sites": [["Y", "4c", 0.0204, 0.25, 0.1888], ["Ir", "4c", 0.2705, 0.25, 0.8973], ["Sn", "4c", 0.1654, 0.25, 0.5739]], "relaxed_in": "r²SCAN", "starting_structure": "a calculated one from the Materials Project"}, "ground_state": {"method": "r²SCAN", "program": "dft", "energy_above_hull_meV_per_atom": 0, "magnetic_order": "none"}, "notes_on_the_results": {"notes": ["By Löwdin's projections in the DFT code, Ir's d orbitals hold 8.22 electrons, and dxy + dx²−y² − (dxz + dyz)/2 − dz² is −0.01, with z along the axis of Vzz. These counts move charge from anions to cations, so they compare only between sites with like neighbours, and to about 0.03 electron. A positive imbalance makes Vzz more positive, but uneven p orbitals, which aren't counted, often outweigh it.", "The gradient at Ir is less sure than the known error says.", "At Y and Sn, a coarser mesh of k-points may change the gradient by up to a quarter, or by 0.04 × 10²¹ V/m² where it is small."]}, "run_times": {"this_property": ["r²SCAN single point with electric field gradients (12 atoms, 756 k-points): 3.3 min on 4 vCPUs (Intel Xeon).", "r²SCAN single point with electric field gradients on a coarser k-mesh as a check (12 atoms, 360 k-points): 42 s on 4 vCPUs (Intel Xeon).", "r²SCAN single point (12 atoms, 360 k-points): 12 s on 16 vCPUs (AMD EPYC).", "Together these used 19 vCPU-minutes."]}}